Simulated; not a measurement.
{"formula": "YBi3Se6", "space_group": "P2_1/m", "property": "band gap under pressure", "method": {"name": "r²SCAN+rVV10, from cells of slightly less and more volume with the shape and atoms relaxed, at 0 K", "program": "dft", "known_error": "In our tests of r²SCAN on nine mostly stiff crystals without moments, the gap's dE/d ln V was on average 1.0 eV from the measured one and its dE/dP 7 meV per GPa, though a soft crystal's error per GPa can be many times that."}, "notes": ["The remaining notes are on the crystal's structure and ground state.", "Without spin–orbit coupling, the gap in r²SCAN+rVV10 of a compound of Pb, Bi or Po can be far wider than the real one, as it is in PbTe and Bi₂Te₃.", "With spin–orbit coupling a gap in r²SCAN+rVV10 is usually too narrow, so it needn't be nearer the real one than the gap without."], "caution": "Some of these results are doubtful; see the notes after them.", "structure": {"cell": {"a": 12.107, "b": 4.078, "c": 11.996, "beta": 107.11}, "sites": [["Y", "2e", 0.187, 0.25, 0.0378], ["Bi", "2e", 0.337, 0.25, 0.4323], ["Bi", "2e", 0.5937, 0.25, 0.1497], ["Bi", "2e", 0.9767, 0.25, 0.6933], ["Se", "2e", 0.1198, 0.25, 0.4736], ["Se", "2e", 0.2459, 0.25, 0.8067], ["Se", "2e", 0.5828, 0.25, 0.404], ["Se", "2e", 0.6165, 0.25, 0.9263], ["Se", "2e", 0.7799, 0.25, 0.7656], ["Se", "2e", 0.9641, 0.25, 0.1033]], "relaxed_in": "r²SCAN+rVV10", "starting_structure": "a calculated one from the Alexandria database"}, "values": {"gap_slope_with_pressure_meV_per_GPa": null, "gap_slope_with_log_volume_eV": null, "least_direct_gap_slope_with_log_volume_eV": null, "hydrostatic_bulk_modulus_GPa": 39.5}, "ground_state": {"method": "r²SCAN+rVV10", "program": "dft", "energy_above_hull_meV_per_atom": 23, "band_gap_eV": 1.13, "band_gap_with_spin_orbit_eV": 0.47, "magnetic_order": "none"}, "notes_on_the_results": {"notes": ["With 2% less and more volume (steps of 0.02 in ln V), and the shape and atoms relaxed, the pressure changes by +0.86 and −0.72 GPa, which is a bulk modulus of 39.5 GPa. Each 1% of volume changes a by 0.19%, b by 0.25% and c by 0.55%, and the angles too.", "The r²SCAN+rVV10 gap changes by −11 meV when squeezed and by +2 meV when stretched. Those make no single slope. The squeezed side alone gives a dE/d ln V of 0.57 eV and the stretched side 0.12, and neither counts as a result.", "The least direct gap changes by −3 meV when squeezed and by −25 meV when stretched. Those make no single slope. The squeezed side alone gives a dE/d ln V of 0.17 eV and the stretched side −1.27, and neither counts as a result.", "Spin–orbit coupling more than halves the gap in r²SCAN+rVV10, so these values, which leave it out, may be far off.", "The remaining notes are on the crystal's structure and ground state.", "The ground state's band edges weren't searched for again with spin–orbit coupling, so its gap with that may be too wide."]}, "run_times": {"this_property": ["r²SCAN+rVV10 relaxation in a fixed cell, 9 runs (20 atoms, 72 k-points): from 35 s to 95 s (both of those: 6 steps) on 16 vCPUs, summing to 9.3 min.", "r²SCAN+rVV10 single point with band energies, 3 runs (20 atoms, 18 k-points, bands at 52 k-points): 29 s each on 16 vCPUs (Intel Xeon), summing to 87 s.", "Together these used 2.9 vCPU-hours."]}}